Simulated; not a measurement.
{"property": "energy of a planar fault", "host": "GaAs", "host_structure": "zinc-blende", "fault": "coherent twin boundary on (1 1 1)", "condition": "+3% of normal strain", "series": ["The coherent twin boundary on (1 1 1) in zinc-blende GaAs, by normal strain"], "definition": "The energy is the excess over the perfect crystal, for each unit of the fault's area. The twin is a rotated one, which keeps the crystal's polarity. The strain lies along the normal, with the plane's lattice held. Every functional's energy is at r²SCAN's constant normal stress, and counts the work done against that, which is most of the strain's effect, so their agreement on it says little.", "method": "r²SCAN, with plane waves and PAW, in a periodic cell of 40 atoms with no vacuum, and two boundaries in its 67 Å. The stacking defines the structure, so none was searched for. The atoms and the cell relaxed along the normal, keeping the threefold symmetry. The plane waves faded out smoothly about a cutoff of 390 eV, with Gaussian smearing of 0.01 eV, and energies are taken to zero width. It was relaxed on 7×7×1 k-points, and its energy is on 12×12×1. The DFT code's search for lower electronic states ran on each final structure, and included magnetic ones. HSE06, PBEsol and LDA repeated it as single points on r²SCAN's structures, at 300, 300 and 300 eV. The structures were scaled by 0.999 for PBEsol and 0.989 for LDA, which brings the pure host to that functional's own volume. HSE06 took the coarser mesh, and its energies add r²SCAN's change from that to the finer one. TASK gave band edges alone. There is no spin–orbit coupling, and no vibration or temperature. Neighbours are listed out to 2.99 Å, or to 1.22 times the nearest one's distance if that is more.", "known_errors": "Against measured intrinsic, I2 and single Shockley faults in 20 semiconductors, the median error was 10% (6 mJ/m²) in r²SCAN, 11% in HSE06, 18% in PBEsol and 29% in LDA. r²SCAN missed by a factor of 1.7 to 4.6 in ZnO, where it was low, and in GaN, InN, BeO, ZnS and ZnSe, where it was high. Other stackings' energies weren't checked. Cells half as long again moved 14 faults' energies by 1.2 mJ/m² (0.5%) on average, and at most by 9 (2.5%). The effect of strain or of carriers hasn't been checked against measurements.", "fault_energy_mJ_per_m2": {"r2SCAN": 19.0, "HSE06": 16.6, "PBEsol": 17.8, "LDA": 18.8}, "agreement": "The methods agree on the sign. They span 2.4, or 13% of their mean size.", "band_edges": {"about": "These are one-electron levels of the repeated cell, with no exciton. Each shift is from the perfect crystal's edge, aligned by the atoms' potentials midway between faults, and a narrowing over the gap means that the bands overlap. r²SCAN looked for the edges at the crystal's valleys and along lines of the plane's zone, and the other functionals took its best k-points, which are in the cell's first two reciprocal vectors. A share is a level's within 4 Å of a fault's middle, where 20% of the atoms lie. A level that the fault binds weakly or repels depends on the faults' spacing, and on the field that their steps of potential leave between them. A shift away from the gap comes from the repetition, and a lone fault has none. Against 12 measured falls of an exciton's energy at stacking faults, HSE06's narrowing had a median error of 23% (0.03 eV). It was within 15% for six of seven faults in 4H-SiC and 78% too large for the (4,1) fault, and 31 to 52% too small in GaN, ZnO and GaAs. Other boundaries' levels weren't checked. Cells half as long again moved five narrowings by 0.02 eV (14%) on average, and more than doubled 3C-SiC's, which is polar.", "HSE06": {"perfect_gap_eV": 1.012, "narrowing_eV": 0.004, "last_filled_level": {"shift_eV": 0.011, "share_near_a_fault": 0.28, "k_in_the_plane": [0.0, 0.0]}, "first_empty_level": {"shift_eV": 0.006, "share_near_a_fault": 0.19, "k_in_the_plane": [0.0, 0.0]}}, "r2SCAN": {"perfect_gap_eV": 0.63, "narrowing_eV": 0.003, "last_filled_level": {"shift_eV": 0.01, "share_near_a_fault": 0.27, "k_in_the_plane": [0.0, 0.0]}, "first_empty_level": {"shift_eV": 0.007, "share_near_a_fault": 0.19, "k_in_the_plane": [0.0, 0.0]}}, "TASK": {"perfect_gap_eV": 1.305, "narrowing_eV": 0.003, "last_filled_level": {"shift_eV": 0.009, "share_near_a_fault": 0.26, "k_in_the_plane": [0.0, 0.0]}, "first_empty_level": {"shift_eV": 0.006, "share_near_a_fault": 0.19, "k_in_the_plane": [0.0, 0.0]}}, "agreement_on_the_narrowing": "Every method is within 0.01 of zero."}, "rise_in_an_electron's_potential_energy_across_the_fault_towards_the_cation_face_eV": {"r2SCAN": -0.002, "HSE06": 0.001, "PBEsol": -0.004, "LDA": -0.005}, "at_the_fault_r2SCAN": {"energy_for_each_cell_of_the_plane_meV": 16.5, "area_of_that_cell_ang2": 13.91, "on_the_coarser_mesh_mJ_per_m2": 18.7, "expansion_along_the_normal_ang": 0.01, "layers_by_cubic_or_hexagonal_stacking": "ccccchccccccccchcccc", "nearest_inequivalent_atoms": [{"element": "Ga", "height_ang": -4.63, "stacking": "cubic", "neighbours_ang": "3 As at 2.470, 1 As at 2.505", "bader_charge_e": 0.76}, {"element": "As", "height_ang": -2.13, "stacking": "cubic", "neighbours_ang": "3 Ga at 2.471, 1 Ga at 2.505", "bader_charge_e": -0.76}, {"element": "Ga", "height_ang": -1.26, "stacking": "hexagonal", "neighbours_ang": "3 As at 2.471, 1 As at 2.519", "bader_charge_e": 0.76}, {"element": "As", "height_ang": 1.26, "stacking": "hexagonal", "neighbours_ang": "3 Ga at 2.470, 1 Ga at 2.519", "bader_charge_e": -0.76}, {"element": "Ga", "height_ang": 2.12, "stacking": "cubic", "neighbours_ang": "3 As at 2.470, 1 As at 2.504", "bader_charge_e": 0.77}, {"element": "As", "height_ang": 4.63, "stacking": "cubic", "neighbours_ang": "3 Ga at 2.470, 1 Ga at 2.504", "bader_charge_e": -0.76}, {"element": "Ga", "height_ang": 5.49, "stacking": "cubic", "neighbours_ang": "3 As at 2.470, 1 As at 2.506", "bader_charge_e": 0.76}]}, "perfect_crystal_r2SCAN": {"space_group": "F-43m (216)", "unstrained_cell_to_which_the_indices_refer": {"a_ang": 5.668, "b_ang": 5.668, "c_ang": 5.668, "alpha": 90.0, "beta": 90.0, "gamma": 90.0}, "bulk_modulus_at_fixed_shape_and_sites_GPa": 72, "unstrained_gap_eV": 0.96, "stress_xx_yy_zz_GPa_tension_positive": [0.8, 0.8, 4.2], "atoms": [{"element": "As", "neighbours_ang": "3 Ga at 2.470, 1 Ga at 2.506", "bader_charge_e": -0.76}, {"element": "Ga", "neighbours_ang": "3 As at 2.470, 1 As at 2.506", "bader_charge_e": 0.76}]}, "structure_r2SCAN": {"space_group": "P6_3mc (186)", "cell_ang": [[4.008, 0.0, 0.0], [2.004, 3.471, 0.0], [0.0, 0.0, 67.433]], "atoms_ang": ["Ga 0.000 0.000 -0.010", "As 0.000 0.000 2.496", "Ga 4.008 2.314 3.360", "As 4.008 2.314 5.867", "Ga 2.004 1.157 6.731", "As 2.004 1.157 9.237", "Ga 0.000 0.000 10.101", "As 0.000 0.000 12.607", "Ga 4.008 2.314 13.471", "As 4.008 2.314 15.976", "Ga 2.004 1.157 16.844", "As 2.004 1.157 19.363", "Ga 4.008 2.314 20.228", "As 4.008 2.314 22.732", "Ga 0.000 0.000 23.595", "As 0.000 0.000 26.102", "Ga 2.004 1.157 26.965", "As 2.004 1.157 29.472", "Ga 4.008 2.314 30.336", "As 4.008 2.314 32.842", "Ga 0.000 0.000 33.706", "As 0.000 0.000 36.213", "Ga 2.004 1.157 37.077", "As 2.004 1.157 39.583", "Ga 4.008 2.314 40.447", "As 4.008 2.314 42.954", "Ga 0.000 0.000 43.817", "As 0.000 0.000 46.324", "Ga 2.004 1.157 47.188", "As 2.004 1.157 49.692", "Ga 4.008 2.314 50.560", "As 4.008 2.314 53.079", "Ga 2.004 1.157 53.944", "As 2.004 1.157 56.448", "Ga 0.000 0.000 57.312", "As 0.000 0.000 59.818", "Ga 4.008 2.314 60.682", "As 4.008 2.314 63.188", "Ga 2.004 1.157 64.052", "As 2.004 1.157 66.559"]}, "run_times": ["r²SCAN relaxation of the perfect crystal, in the DFT code (2 atoms): 9 s on 8 vCPUs (AMD EPYC).", "r²SCAN relaxation of a fault, with single points of it and of the perfect crystal, in the DFT code (40 atoms): 408 s on 16 vCPUs (AMD EPYC).", "HSE06 single points on r²SCAN's structures, in the DFT code (40 atoms): 32 s on one H200.", "PBEsol search for the perfect crystal's volume, in the DFT code (2 atoms): 3 s on 8 vCPUs (AMD EPYC).", "PBEsol single points on r²SCAN's structures, in the DFT code (40 atoms): 179 s on 16 vCPUs (AMD EPYC).", "LDA search for the perfect crystal's volume, in the DFT code (2 atoms): 4 s on 8 vCPUs (AMD EPYC).", "LDA single points on r²SCAN's structures, in the DFT code (40 atoms): 173 s on 16 vCPUs (AMD EPYC).", "TASK single points on r²SCAN's structures, in the DFT code (40 atoms): 318 s on 16 vCPUs (AMD EPYC)."]}